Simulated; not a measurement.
{"formula": "CuIn5", "space_group": "P4/mmm", "property": "plasma frequency and Fermi velocity", "method": {"name": "r²SCAN", "program": "The DFT code and BoltzTraP2 26.3.1", "known_error": "In our tests on 28 metals, its plasma frequencies missed the measured ones by 13% in the median and were mostly too high, most of all in the magnets Fe and FeSn, at 1.7 and 2.6 times the measured."}, "notes": ["BoltzTraP2 interpolated the bands from 952 irreducible k-points. The sums over the Fermi surface are at 300 K, without spin–orbit coupling. The plasma frequency is Drude's, unscreened. All electrons are taken to have one mean free path λ, which isn't calculated. Correlations that make electrons heavier are left out."], "structure": {"cell": {"a": 3.136, "c": 14.108}, "sites": [["Cu", "1a", 0, 0, 0], ["In", "1d", 0.5, 0.5, 0.5], ["In", "2g", 0, 0, 0.3118], ["In", "2h", 0.5, 0.5, 0.1235]], "relaxed_in": "r²SCAN", "starting_structure": "a calculated one from the Alexandria database"}, "values": {"plasma_frequency_eV": 9.01, "rms_fermi_velocity_1e5_m_per_s": 13.2, "resistivity_times_mean_free_path_1e-16_ohm_m2": 8.54, "lowest_plasma_frequency_eV": 8.91, "highest_plasma_frequency_eV": 9.06, "resistivity_times_mean_free_path_along_best_axis_1e-16_ohm_m2": 8.42, "resistivity_times_mean_free_path_along_worst_axis_1e-16_ohm_m2": 8.81}, "ground_state": {"method": "r²SCAN", "program": "dft", "energy_above_hull_meV_per_atom": 92, "magnetic_order": "none"}, "notes_on_the_results": {"notes": ["The plasma frequency is 9.06 eV in the ab plane and 8.91 along c, with a root mean square of 9.01. On their own k-mesh, these sums have 0.41 states per eV and atom at the Fermi level.", "The resistivity times λ is 8.42 × 10⁻¹⁶ Ω m² in the ab plane and 8.81 along c, with a harmonic mean of 8.54."]}, "run_times": {"this_property": ["r²SCAN single point with band energies, 2 runs (6 atoms, 324 k-points): 12 s (bands at 70 k-points) and 17 s (bands at 156 k-points) on 4 vCPUs (AMD EPYC).", "r²SCAN single point with band energies, 5 runs (6 atoms, 324 k-points): from 9 s to 12 s (both of those: bands at 320 k-points) on 16 vCPUs, summing to 51 s.", "BoltzTraP2, band interpolation and Boltzmann transport, 4 runs (6 atoms, 6 bands): from 13 s (70 irreducible k-points) to 18 s (952 irreducible k-points) on 4 vCPUs (AMD EPYC), summing to 61 s.", "Together these used 20 vCPU-minutes."]}}